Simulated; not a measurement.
{"fragment": "SiH3CH3", "formula": "SiCH6", "covered_by": "iPr-amd*, 2 in the cell, or 1.3 a nm²", "abbreviations": {"iPr-amd": "N,N'-diisopropylacetamidinate, C8H17N2"}, "face": "CoSi(100)", "about": "Part of a network of reactions for the thermal atomic layer deposition of CoSi on itself. The slab was cut from the crystal at rev-vdW-DF2's lattice (a = 4.419 Å), and is 7.5 Å thick, with its lowest 50% of atoms held and Co and Si outermost. In rev-vdW-DF2 it had the lowest surface energy, by only 1 to 3%, of 29 endings of 6 low-index faces that aren't polar, each in its smallest cell, at chemical potentials midway between those of the film's equilibria with its two neighbouring solids. In rev-vdW-DF2's tests of this slab with Cl, CO and an adatom, a finer k-mesh than the energies' moved an energy of adsorption by up to 0.008 eV (0.5%), a wider cell (where the site was the same) by 0.005 eV (0.3%), and more held layers by 0.01 eV (0.7%), where the percentages are of those energies' mean size. The clean slab has no moment in rev-vdW-DF2, but r²SCAN+rVV10 has a magnetic state that is 20 meV an atom lower, which isn't used.", "method": "Plane-wave PAW DFT in our DFT code. rev-vdW-DF2 made the structures and vibrations, from starts that learned potentials proposed, and r²SCAN+rVV10, optB88-vdW and RPBE are single points on those structures. optB88-vdW is close kin to rev-vdW-DF2, so their agreement shows little. RPBE has no dispersion, so it binds large fragments too weakly, to the slab and to each other. A star marks what is adsorbed. Energies are electronic, with no zero-point energy unless they say so. PET-MAD ran with D3 dispersion. The slab is Co64Si64, with its lowest 64 atoms held, in a cell of 1.56 nm² by 30 Å, with a dipole correction. Its k-mesh is 2×2 shifted for structures and 2×2 shifted for energies, which are extrapolated from a Gaussian smearing of 0.2 eV. Each energy had a search for lower electronic states. rev-vdW-DF2's also tested for a magnet, and the other methods have spin only where it found one. In a bond or a structure the slab's atoms are marked (s) and the layer's (l), and z is from the slab's highest atom under the layer alone. Atoms count as bonded within 1.22 times the sum of their covalent radii plus 0.1 Å, and hollows of different stacking aren't told apart. Wavenumbers are with the slab held still, so by the reduced mass the stretch of a bond to one of its atoms is too low, by up to about half where that atom is much the lighter. The layer is held still too, so the stretch of a heavy atom's bond to one of its light atoms can be several times too low. The layer's copies are spectators, and whatever the equation names is added to them. Every structure has that same count, which stay whole on the slab but are arranged anew, and its energy is taken against the layer alone, as its own search arranged it, which needn't be the lowest way. What is added can squeeze the spectators into the rest of a small cell, which can cost more than on a wide face at this coverage. Only a metal atom that is added, bare or in a complex, may bond to spectators, and not if one of its ligands is their like. Any other bond to one counts as another species, and so as another step. Whether such a layer would form, or last at a process's temperature, isn't tested here.", "the_layer_alone_in_rev-vdW-DF2": {"copies_by_their_bonds": {"N to 1 Co; N to 1 Si": 2}}, "known_errors": ["Against 9 binding energies of H, O and small molecules on Ru, Rh and Ir, derived from measurements, the mean absolute error was 0.33 eV (29% of the mean size) in rev-vdW-DF2, 0.49 (43%) in r²SCAN+rVV10, 0.33 (29%) in optB88-vdW and 0.29 (25%) in RPBE. In rev-vdW-DF2, all of them were too strong. RPBE's error is mostly that of NH₃ and two alkanes, which it binds too weakly or not at all. In rev-vdW-DF2, 7 differences between them of over 0.2 eV (0.61 on average) were 25% off, and 100% had the right sign. So rev-vdW-DF2 missed our pass mark (0.2 eV and 25%, with differences under 50% off and 85% right in sign). Trends between faces are barely tested. No measured case had a halogen, a precursor or a large ligand, or was on Mo or a compound.", "That check is of clean faces. Among spectators only two values were checked, water's binding among O on Ru and CO's barrier to burning among O on Rh (with 0.44 of a layer, against the measured 0.5), and the mean absolute error was 0.18 eV (20% of the mean size) in rev-vdW-DF2, 0.33 (37%) in r²SCAN+rVV10, 0.18 (21%) in optB88-vdW and 0.27 (30%) in RPBE. These are too few for a pass.", "A lower arrangement may exist. A fragment that is no step's reactant has seldom had such a start.", "Of 161 random states and tops on covered faces, a search twice as long from another seed found one lower by over 0.1 eV for 29 (18%), by 1.12 eV at most, and only a higher one for 25. It found one for 1 of the 2 that had none.", "In 14 random cases with no spin in the narrower cells, VASP's r²SCAN+rVV10 gave the saddles' heights over their two ends within 0.008 eV of this program's on average (1.0% of their mean size), and 0.04 eV at worst."], "search": "The learned potential PET-MAD relaxed 56 starts, and then 32 changes to the lowest. The starts brought the free molecule down onto the layer or into a hole in it, or took its poses from the clean face, so a lower form may lie behind a barrier. Some were set aside, as it broke up (12 starts). Another learned potential relaxed the lowest again. DFT relaxed 5 of the proposed structures.", "reaction": "SiH3CH3(g) → SiH3CH3*", "its_energy_eV": {"covered": {"rev-vdW-DF2": -1.13, "r²SCAN+rVV10": -1.39, "optB88-vdW": -1.07, "RPBE": -0.02, "range": "1.37 eV, 152% of their mean size (0.32 eV without RPBE)", "signs": "too near zero to tell"}, "clean": {"rev-vdW-DF2": -1.22, "r²SCAN+rVV10": -1.47, "optB88-vdW": -1.11, "RPBE": -0.52}}, "rise_from_the_clean_face_eV": {"rev-vdW-DF2": 0.09, "r²SCAN+rVV10": 0.08, "optB88-vdW": 0.04, "RPBE": 0.5, "range": "0.46 eV, 259% of their mean size (0.05 eV without RPBE)", "signs": "agree"}, "entrance": "PET-MAD pressed the molecule through the layer onto the slab and lifted it off in several ways, and DFT relaxed only the highest point of the lowest one or two, with the height of its centre held and springs that keep its bonds from stretching far, which can raise it. A point whose layer then moved by over 0.8 Å is passed over, so the easiest way in may be lower. It lay 5.7 Å from the slab, and at -0.14 eV against the free molecule in rev-vdW-DF2. So no clear barrier over the gas was seen, but the potential may hide one further in. The layer moved by up to 0.4 Å in that relaxation, so a point further in may lie higher.", "in_rev-vdW-DF2": {"bonded": "Si to 1 Co and 1 Si; H to 1 Co; H to 1 Si", "bonded_on_the_clean_face": "Si to 1 Co and 1 Si; H to 1 Si; H to 1 Co", "bonds_to_the_slab_Å": {"Si5–Co(s)": [2.21], "Si5–Si(s)": [2.54], "H7–Co(s)": [1.53], "H8–Si(s)": [1.75]}, "own_bonds_Å": {"C1–H2": 1.1, "C1–H3": 1.1, "C1–H4": 1.1, "C1–Si5": 1.89, "Si5–H6": 1.5, "Si5–H7": 1.78, "Si5–H8": 1.63}, "bader_charge_e": -0.19, "bader_charges_e": {"C1": -0.71, "H2": 0.01, "H3": 0.02, "H4": 0.0, "Si5": 2.16, "H6": -0.65, "H7": -0.33, "H8": -0.69}, "work_function_eV": {"the_layer_alone": 3.44, "with_it": 3.37}, "wavenumbers_cm-1": "72 111 154 185 238 293 382 524 653 676 715 792 840 900 1164 1221 1393 1394 1508 1840 2085 2918 2990 3016", "to_the_nearest_spectators_Å": ["H7–H(l) 2.06", "H2–H(l) 2.52"], "structure_Å": "C1 0.00 0.00 2.93; H2 0.93 -0.55 3.15; H3 -0.67 -0.68 2.38; H4 -0.47 0.27 3.89; Si5 0.41 1.51 1.87; H6 0.78 2.67 2.74; H7 2.03 1.09 1.25; H8 -1.08 2.07 1.55; Si(s) -0.86 2.31 -0.17; Co(s) 1.36 1.25 -0.10; H(l) 3.36 2.60 1.69; H(l) 2.99 -2.00 3.29"}, "notes": ["Some of the clean face's values are from a cell of another width."], "doubts": ["Some of these results are doubtful; see the notes after them."], "notes_on_the_results": {"doubts": ["On PET-MAD 12 of 56 starts of SiH3CH3* broke up, so it may split where it reaches the slab, as most of those starts put it in a ready hole in the layer. Its state is only the lowest that stayed whole.", "On PET-MAD 10 of 40 starts of SiH3CH3* on the clean face broke up, so it may split as it lands. Its state is only the lowest that stayed whole."]}, "run_times": ["a search for a fragment's layers with the learned potential PET-MAD (236 atoms): 4,004 s on 16 vCPUs (AMD EPYC).", "anneals by molecular dynamics, and relaxations with a learned potential, and not DFT (182 atoms): 47 s on one shared H100.", "relaxations with a learned potential, and not DFT, 2 runs (182 to 190 atoms): 3 to 4 s each on one shared H100.", "rev-vdW-DF2 relaxation of a slab in our DFT code, 9 runs (182 to 190 atoms): 321 to 574 s each on 16 vCPUs (AMD EPYC, Intel Xeon).", "rev-vdW-DF2 single point on a slab in our DFT code, with a search for lower electronic states, 5 runs (182 to 190 atoms): 59 to 6,367 s each on 16 vCPUs (AMD EPYC, Intel Xeon).", "a search for a fragment's poses with the learned potential PET-MAD (136 atoms): 539 s on 16 vCPUs (Intel Xeon).", "a search for a fragment's poses among spectators with the learned potential PET-MAD (190 atoms): 2,142 s on 16 vCPUs (AMD EPYC).", "r²SCAN+rVV10 single point on a slab in our DFT code, with a search for lower electronic states, 3 runs (182 to 190 atoms): 302 to 396 s each on 16 vCPUs (AMD EPYC).", "optB88-vdW single point on a slab in our DFT code, with a search for lower electronic states, 3 runs (182 to 190 atoms): 60 to 177 s each on 16 vCPUs (AMD EPYC, Intel Xeon).", "RPBE single point on a slab in our DFT code, with a search for lower electronic states, 3 runs (182 to 190 atoms): 53 to 68 s each on 16 vCPUs (AMD EPYC).", "rev-vdW-DF2 force constants of an adsorbate by finite differences in our DFT code, 2 runs (190 atoms): 644 to 2,698 s each on 16 vCPUs (AMD EPYC, Intel Xeon).", "rev-vdW-DF2 relaxation with a molecule's height held in our DFT code, with the learned potential PET-MAD choosing the steps, 2 runs (190 atoms): 542 to 642 s each on 16 vCPUs (Intel Xeon)."]}